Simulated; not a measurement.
{"formula": "PaNbO5", "space_group": "P222_1", "property": "band gap", "method": {"name": "HSE06, without phonons or spin–orbit coupling, but for the values that name the coupling", "program": "dft", "known_error": "In our three tests on gaps that end in an empty f level, HSE06 without spin–orbit coupling lay 0 to 1.1 eV above the measured optical gap."}, "notes": ["The change that spin–orbit coupling makes to the gap is from HSE06 made self-consistent with it.", "Coordinates of k are in the reciprocal axes of the conventional cell.", "The remaining notes are on the crystal's structure and ground state.", "Few compounds of Pa have been made, so a missing competing phase is likelier than usual."], "structure": {"cell": {"a": 4.145, "b": 6.474, "c": 7.512}, "sites": [["Pa", "2c", 0, 0.4509, 0.25], ["Nb", "2a", 0.9155, 0, 0], ["O", "2a", 0.4907, 0, 0], ["O", "2c", 0, 0.0848, 0.25], ["O", "2d", 0.5, 0.4471, 0.25], ["O", "4e", 0.0106, 0.3025, 0.542]], "relaxed_in": "r²SCAN", "starting_structure": "a guess, made by putting other elements into another crystal's structure, and relaxing or resizing it with learned potentials"}, "values": {"band_gap_eV": 4.0, "gap_type": "indirect, but nearly direct", "valence_top_at": "zone-boundary point k = (0.5, 0, 0)", "conduction_bottom_at": "Γ", "least_direct_gap_eV": 4.01, "least_direct_gap_at": "zone-boundary point k = (0.5, 0, 0)", "band_gap_with_spin_orbit_eV": 3.99, "gap_type_with_spin_orbit": "direct, or nearly so", "least_direct_gap_with_spin_orbit_eV": 3.99}, "ground_state": {"method": "r²SCAN", "program": "dft", "energy_above_hull_meV_per_atom": 0, "band_gap_eV": 2.84, "band_gap_with_spin_orbit_eV": 2.79, "magnetic_order": "none"}, "run_times": {"this_property": ["HSE06 single point with band energies, 2 runs (14 atoms): 37 s (24 k-points, bands at 1 k-point) and 1.7 min (54 k-points, bands at 6 k-points) on 16 vCPUs (Intel Xeon).", "HSE06+SOC single point with band energies (14 atoms, 24 k-points, bands at 1 k-point): 3.6 min on 16 vCPUs (Intel Xeon).", "Together these used 95 vCPU-minutes."]}}